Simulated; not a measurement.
{"formula": "NaGe", "space_group": "P2_1/c", "property": "effective masses", "method": {"name": "r²SCAN without spin–orbit coupling or phonons, as the bare bands' conductivity masses, averaged over each edge's carriers at 300 K", "program": "The DFT code and BoltzTraP2 26.3.1", "known_error": "In our tests against HSE06 with spin–orbit coupling, r²SCAN's mean masses were 8% off for the electrons of 12 semiconductors and 13% off for the holes of nine, which were mostly too light."}, "notes": ["A carrier's mass is the harmonic mean over directions.", "The distance to the next band is the least at one k-point, among the states within 0.1 eV of the edge.", "The remaining notes are on the crystal's structure and ground state.", "The gap in r²SCAN is typically 20 to 30% too narrow, by our tests."], "structure": {"cell": {"a": 11.763, "b": 6.643, "c": 11.418, "beta": 115.79}, "sites": [["Na", "4e", 0.0931, 0.0697, 0.2332], ["Na", "4e", 0.1409, 0.6446, 0.0502], ["Na", "4e", 0.3955, 0.6874, 0.8969], ["Na", "4e", 0.394, 0.163, 0.7637], ["Ge", "4e", 0.1248, 0.1824, 0.9938], ["Ge", "4e", 0.1946, 0.516, 0.3463], ["Ge", "4e", 0.3261, 0.5329, 0.595], ["Ge", "4e", 0.3225, 0.2073, 0.4753]], "relaxed_in": "r²SCAN", "starting_structure": "a calculated one from the Materials Project"}, "values": {"electron_mass_mₑ": 0.31, "electron_masses_by_direction_mₑ": {"at 6° from [101]": 0.21, "along b": 0.34, "at 4° from [10−1]": 0.55}, "electron_density_of_states_mass_mₑ": 0.32, "effective_density_of_conduction_states_at_300_K_per_cm3": 4.5e+18, "conduction_bottom_at": "Γ", "distance_to_the_next_conduction_band_eV": 0.07, "hole_mass_mₑ": 0.96, "hole_masses_by_direction_mₑ": {"along b": 0.79, "at 4° from [10−1]": 0.93, "at 2° from [101]": 1.3}, "hole_density_of_states_mass_mₑ": 1.6, "effective_density_of_valence_states_at_300_K_per_cm3": 5.1e+19, "valence_top_at": "Γ", "distance_to_the_next_valence_band_eV": 0.0}, "ground_state": {"method": "r²SCAN", "program": "dft", "energy_above_hull_meV_per_atom": 0, "magnetic_order": "none"}, "run_times": {"this_property": ["r²SCAN single point with band energies, 6 runs (32 atoms, 12 k-points): from 20 s (bands at 28 k-points) to 2.0 min (bands at 260 k-points) on 16 vCPUs (AMD EPYC), summing to 8.6 min.", "BoltzTraP2, band interpolation and Boltzmann transport (32 atoms, 10 bands, 708 irreducible k-points): 17 s on 4 vCPUs (AMD EPYC).", "Together these used 2.3 vCPU-hours."]}}